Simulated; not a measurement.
{"formula": "Y4Ga2O9", "space_group": "Pbcn", "property": "Bader charges", "method": {"name": "r²SCAN, with Bader's analysis of the density", "program": "our DFT code", "known_error": "In our tests on over 100 crystals, our DFT code's and VASP's mean charges of an element differed by 0.01 e in the median, and by about 0.3 e at most, in perchlorates, where our DFT code's match a calculation with all the electrons."}, "notes": ["Sites are numbered by element in the order of the structure's list, and are given only where an element's atoms differ by 0.05 e or more.", "A Bader charge is not an oxidation state: in a salt it's usually smaller, and in an alloy it also counts how the atoms share the space.", "Our own script averages the atoms' charges, and gives any maximum of the density on a bond between two like atoms of a non-metal or metalloid to those atoms.", "The remaining notes are on the crystal's structure and ground state.", "The gap in r²SCAN is typically 20 to 30% too narrow, by our tests."], "caution": "The crystal's structure or ground state is in some doubt; see the notes after the results.", "values": {"mean_charges_e": {"Y": 2.24, "Ga": 1.9, "O": -1.42}, "charges_of_unlike_sites_e": {"O1": -1.47, "O2": -1.46, "O3": -1.42, "O4": -1.41, "O5": -1.36}, "mean_basin_volumes_Å3": {"Y": 12.9, "Ga": 8.4, "O": 15.2}}, "structure": {"cell": {"a": 12.75, "b": 5.965, "c": 10.764}, "sites": [["Y", "8d", 0.0226, 0.2451, 0.0772], ["Y", "8d", 0.1231, 0.2466, 0.7126], ["Ga", "8d", 0.2418, 0.4498, 0.4652], ["O", "4c", 0, 0.4551, 0.25], ["O", "8d", 0.0316, 0.0987, 0.8744], ["O", "8d", 0.107, 0.4294, 0.5264], ["O", "8d", 0.1818, 0.0642, 0.1092], ["O", "8d", 0.2451, 0.3008, 0.8655]], "relaxed_in": "r²SCAN", "starting_structure": "a calculated one from the Alexandria database"}, "ground_state": {"method": "r²SCAN", "program": "our DFT code", "energy_above_hull_meV_per_atom": 59, "magnetic_order": "none"}, "notes_on_the_results": {"notes": ["The remaining notes are on the crystal's structure and ground state.", "Another structure of this formula, one from the Materials Project in space group P2_1/c, lies 29 meV per atom below the crystal."]}, "run_times": {"this_property": ["Our DFT code, r²SCAN single point with Bader charges (60 atoms, 60 k-points): 54 s on 16 vCPUs (Intel Xeon)."]}}